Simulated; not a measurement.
{"step": "Al(CH3)* + H* → Al* + CH4*", "face": "IrAl(110)", "about": "Part of a network of reactions for the thermal atomic layer deposition of IrAl on itself. The slab was cut from the crystal at rev-vdW-DF2's lattice (a = 3.006 Å), and is 6.5 Å thick, with its lowest 50% of atoms held and Al and Ir outermost. In rev-vdW-DF2 it had the lowest surface energy, by only 1 to 3%, of 8 endings of 5 low-index faces that aren't polar, each in its smallest cell, at chemical potentials midway between those of the film's equilibria with its two neighbouring solids. In rev-vdW-DF2's tests of this slab with Cl, CO and an adatom, a finer k-mesh than the energies' moved an energy of adsorption by up to 0.04 eV (2.2%), a wider cell (where the site was the same) by 0.02 eV (1.0%), and more held layers by 0.08 eV (4.1%), where the percentages are of those energies' mean size.", "method": "Plane-wave PAW DFT in our DFT code. rev-vdW-DF2 made the structures and vibrations, from starts that learned potentials proposed, and r²SCAN+rVV10, optB88-vdW and RPBE are single points on those structures. optB88-vdW is close kin to rev-vdW-DF2, so their agreement shows little, and RPBE has no dispersion, so it binds large fragments too weakly. A star marks what is adsorbed. Each fragment is alone in its cell on a clean face, where a film that grows is crowded and rough. Energies are electronic, with no zero-point energy unless they say so. The slab is Al32Ir32, with its lowest 32 atoms held, in a cell of 1.02 nm² by 25 Å, with a dipole correction. Its k-mesh is 2×2 shifted for structures and 3×3 for energies, which are extrapolated from a Gaussian smearing of 0.2 eV. Each energy had a search for lower electronic states. rev-vdW-DF2's also tested for a magnet, and the other methods have spin only where it found one. Wavenumbers are with the slab held still, so by the reduced mass the stretch of a bond to one of its atoms is too low, by up to about half where that atom is much the lighter. Reactants and products are each at their lowest found, and apart, from runs that aren't among those timed here. Atoms count as bonded within 1.22 times the sum of their covalent radii plus 0.1 Å, and hollows of different stacking aren't told apart.", "search": "The learned potential PET-MAD began 18 scans and 40 guesses with the bonds half made, and refined the lowest, which it also tried at 24 other places. Another learned potential climbed from 32 copies of the lowest tops. DFT tried 2 of the lowest paths, and a lower one may exist. Moves between sites and conformers are taken to be faster than the step. One calculator jumped between all these structures, which is the likely cause of any warning on its trajectory's energy.", "known_errors": ["Against 15 barriers of small molecules on Ru, Rh, Ir and NiAl, derived from measurements (three are those of functionals that match molecular beams, one of them RPBE), the mean absolute error was 0.41 eV (46% of the mean size) in rev-vdW-DF2, 0.50 (55%) in r²SCAN+rVV10, 0.35 (39%) in optB88-vdW and 0.16 (18%) in RPBE. On average rev-vdW-DF2 put the 7 from the gas 0.56 eV (77%) too low, the 5 splittings on the surface 0.29 eV (31%) too low and the 3 recombinations 0.28 eV (22%) too high. In rev-vdW-DF2, 29 differences between them of over 0.2 eV (0.87 on average) were 58% off, and 86% had the right sign. So rev-vdW-DF2 missed our pass mark (0.2 eV and 25%, with differences under 50% off and 85% right in sign). RPBE met it. Trends between faces are barely tested. No measured case had a halogen, a precursor or a large ligand, or was on Mo or a silicide.", "In all 26 whole reactions that were checked against tabulated enthalpies (of metal halides, carbonyls and RuO₄), all four methods put the way from the gaseous precursor to the film too far uphill, by a mean 1.6 to 1.9 eV a molecule (47% to 57% of the mean size). Their spread doesn't show this error, and how it's shared among the steps is unknown.", "A random 162 steps were searched again on PET-MAD alone, about three times as hard and from another seed. In rev-vdW-DF2 its top was over 0.1 eV lower (about 14% of a typical barrier) in 24, and that much higher in 11. Only 10 of the lower ones were converged saddles that lead to the products, and those were at most 0.5 eV lower.", "As a test of the program alone, VASP made r²SCAN+rVV10 single points on the same structures for 1099 steps of smaller fragments without spin. Its barriers differed from our DFT code's by a mean 0.004 eV (0.6% of their mean size), and by at most 0.03."], "outcome": "The top is a saddle that was converged on DFT's forces, with a negative curvature along its mode. DFT relaxations from its two sides gave the structures before and after it. Those could stop at 0.05 eV/Å, so either may be a shelf and no true minimum.", "top_above_the_reactants_eV": {"rev-vdW-DF2": 1.97, "r²SCAN+rVV10": 2.04, "optB88-vdW": 2.03, "RPBE": 2.05, "range": "0.08 eV, 4% of their mean size (0.07 eV without RPBE)"}, "reaction_energy_eV": {"rev-vdW-DF2": 0.91, "r²SCAN+rVV10": 1.11, "optB88-vdW": 0.87, "RPBE": 0.89, "range": "0.24 eV, 25% of their mean size (0.24 eV without RPBE)", "signs": "agree"}, "rates": {"about": "By transition-state theory, at kT/h over the highest in free energy of the top and the two sides, with no tunnelling, diffusion or count of equivalent paths. Where two fragments meet, a constant is per site, and is to be multiplied by both coverages. The adsorbate's atoms vibrate harmonically on a rigid slab, with imaginary modes and those under 50 cm⁻¹ raised to that, which understates the entropy of what is loosely bound.", "°C": [200, 300, 400], "forward": {"rev-vdW-DF2_zero_point_change_to_the_top_eV": -0.02, "rev-vdW-DF2_prefactor_over_the_top_at_300_°C_per_s": "8.0e+11", "log10_rate_constant_per_s": {"rev-vdW-DF2": [-8.8, -5.2, -2.7], "r²SCAN+rVV10": [-9.6, -5.8, -3.2], "optB88-vdW": [-9.5, -5.7, -3.1], "RPBE": [-9.7, -5.9, -3.3], "range": [0.9, 0.7, 0.6], "range_without_RPBE": [0.8, 0.6, 0.5]}}, "backward": {"rev-vdW-DF2_zero_point_change_to_the_top_eV": -0.13, "rev-vdW-DF2_prefactor_over_the_top_at_300_°C_per_s": "5.6e+10", "log10_rate_constant_per_s": {"rev-vdW-DF2": [0.9, 2.6, 3.8], "r²SCAN+rVV10": [2.3, 3.7, 4.8], "optB88-vdW": [-0.2, 1.7, 3.0], "RPBE": [-0.1, 1.8, 3.1], "range": [2.5, 2.0, 1.8], "range_without_RPBE": [2.5, 2.0, 1.8]}}}, "in_rev-vdW-DF2": {"apart": {"Al(CH3)*": "Al to 2 Al and 2 Ir", "H*": "H to 1 Ir", "Al*": "Al to 2 Al and 2 Ir", "CH4*": "no bond to the slab"}, "along_the_path": {"before": {"eV_against_the_top_on_the_structures_mesh": -1.88, "parting_Al1–C2_Å": 1.95, "forming_C2–H6_Å": 3.03, "bonded": "Al to 2 Al and 2 Ir; H to 1 Ir"}, "top": {"eV_against_the_top_on_the_structures_mesh": 0.0, "parting_Al1–C2_Å": 2.15, "forming_C2–H6_Å": 1.41, "bonded": "Al to 2 Al and 2 Ir"}, "after": {"eV_against_the_top_on_the_structures_mesh": -1.04, "parting_Al1–C2_Å": 3.49, "forming_C2–H6_Å": 1.1, "bonded": "Al to 2 Al and 2 Ir"}}, "at_the_top": {"bonds_to_the_slab_Å": {"Al1–Ir(s)": [2.35, 2.47], "Al1–Al(s)": [2.88, 2.88]}, "own_bonds_Å": {"Al1–C2": 2.15, "C2–H3": 1.1, "C2–H4": 1.1, "C2–H5": 1.1, "Al1–H6": 1.76}, "bader_charge_e": 1.3, "bader_charges_e": {"Al1": 1.65, "C2": -0.53, "H3": 0.04, "H4": 0.04, "H5": 0.08, "H6": 0.02}, "work_function_eV": {"clean": 5.22, "with_it": 4.16}, "d_band_centre_of_the_bonded_atoms_when_clean_eV": -1.69, "largest_move_of_a_slab_atom_Å": 0.14, "wavenumbers_cm-1": "1316i 60 122 126 149 227 279 355 487 771 977 1147 1337 1388 1597 2911 2991 3014", "structure_Å": "Al1 0.00 0.00 1.74; C2 -0.84 -1.10 3.38; H3 0.10 -1.40 3.85; H4 -1.30 -0.23 3.88; H5 -1.55 -1.93 3.50; H6 -1.05 -1.38 2.01; Al(s) -1.88 1.19 -0.11; Al(s) 1.74 -1.37 -0.10; Ir(s) -0.95 -1.34 -0.12; Ir(s) 0.81 1.15 -0.15"}}, "run_times": ["a search for a fragment's poses with the learned potential PET-MAD (69 atoms): 120 s on 16 vCPUs (AMD EPYC).", "a search for a step's saddles with the learned potential PET-MAD (70 atoms): 960 s on 16 vCPUs (AMD EPYC).", "rev-vdW-DF2 search for a saddle and its ends in our DFT code, with the learned potential PET-MAD choosing the steps, 2 runs (70 atoms): 317 to 376 s each on 16 vCPUs (AMD EPYC).", "rev-vdW-DF2 relaxation of a slab in our DFT code (64 atoms): 18 s on 16 vCPUs (AMD EPYC).", "rev-vdW-DF2 single point on a slab in our DFT code, with a search for lower electronic states, 3 runs (64 to 70 atoms): 13 to 201 s each on 16 vCPUs (AMD EPYC).", "r²SCAN+rVV10 single point on a slab in our DFT code, with a search for lower electronic states, 2 runs (64 to 70 atoms): 79 to 96 s each on 16 vCPUs (AMD EPYC).", "optB88-vdW single point on a slab in our DFT code, with a search for lower electronic states, 2 runs (64 to 70 atoms): 30 to 32 s each on 16 vCPUs (AMD EPYC).", "RPBE single point on a slab in our DFT code, with a search for lower electronic states, 2 runs (64 to 70 atoms): 19 to 247 s each on 16 vCPUs (AMD EPYC, Intel Xeon).", "searches for saddles and their ends with a learned potential, and not DFT (70 atoms): 19 s on one shared H100.", "rev-vdW-DF2 force constants of an adsorbate by finite differences in our DFT code (70 atoms): 350 s on 16 vCPUs (AMD EPYC)."]}